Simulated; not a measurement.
{"title": "HF breaking the Si–Si back bond of (*Si)₃SiH, with H₂O as the proton's relay, on Si(111), with one H on each top Si atom", "sort": "cleavage of a back bond", "process": "chemical etching, by neutral molecules or atoms in a vacuum, with no ions, light or solvent", "equation": "(*Si)₃SiH + HF(g) + H₂O(g) → (*Si)₂SiHF + *SiH + H₂O(g)", "notation": "A star marks an atom that is bound to the rest of the solid, a dot a dangling bond, and (g) one molecule or atom in the gas.", "surface": "Si(111), with one H on each top Si atom.", "molecules": ["HF, hydrogen fluoride", "H₂O, water"], "series": [{"series": "A molecule breaks one of a surface atom's bonds (the proton's relay: H₂O; the surface: Si(111), with one H on each top Si atom; the site: 1; the bond: to *Si (a back bond); the atom's end groups: H; the atom's bonds to the solid: 3)", "what_changes": "the etchant", "here": "HF"}, {"series": "A molecule breaks one of a surface atom's bonds (the etchant: HF; the surface: Si(111), with one H on each top Si atom; the site: 1; the bond: to *Si (a back bond); the atom's end groups: H; the atom's bonds to the solid: 3)", "what_changes": "the proton's relay", "here": "H₂O"}, {"series": "A molecule breaks one of a surface atom's bonds (the etchant: HF; the proton's relay: H₂O; the surface: Si(111), with one H on each top Si atom; the site: 1; the bond: to *Si (a back bond); the atom's bonds to the solid: 3)", "what_changes": "the atom's end groups", "here": "H"}, {"series": "A molecule breaks one of a surface atom's bonds (the etchant: HF; the proton's relay: H₂O; the atom's end groups: H; the atom's bonds to the solid: 3; the kind of bond: one to the solid)", "what_changes": "the surface and its site, and where an atom has unlike bonds the one that breaks", "here": "Si(111), with one H on each top Si atom; site 1; (*Si)₃SiH; bond to *Si (a back bond)"}], "method": {"slab": "The slab was cut from the bulk crystal, with 3 bilayers and an H-capped back. The lowest bilayer and its H are held. For this record DFT relaxed all but the 27 held atoms of the slab's 72 (Si₅₄H₁₈), in a periodic cell of 11.53 by 11.53 Å at 120° (1.15 nm²) that is 25 Å high.", "dft": "Plane-wave PAW DFT, with a cutoff of 570 eV (around which the plane waves fade out), a 2×2 mesh of k-points shifted from Γ by 0.5 and 0.5 of a step, Gaussian smearing of 0.01 eV and a dipole correction. Each gas is one molecule in a box, at the same cutoff. Structures were converged on r²SCAN+rVV10's own forces, to 0.03 eV/Å unless a doubt says otherwise, by our optimiser, in which a learned potential only chooses the next point. Each energy is then a single point with a search for lower electronic states, magnetic ones included. The values in HSE06-D3(BJ), rev-vdW-DF2, RPBE and ωB97M-V are such single points on r²SCAN+rVV10's structures, and not those methods' own minima or saddles. RPBE has no dispersion term, so can put a state that dispersion binds, as it does a large adsorbed molecule, far too high.", "search": "Paths were searched with the potential PET-MAD (PET-MAD-S 1.6, learned from r²SCAN without spin), with D3(BJ) added. From 3 choices of reacting atoms it relaxed 159 poses with the bonds half made, tried to climb from 9 of them to saddles, and drove the bonds from 16 other starts, and found 6 paths, repeats included. 7 of the lowest paths were then tried in DFT. The record gives one that runs downhill from the gas if there is one, and otherwise the lowest, preferring those without side reactions. Each saddle has a negative curvature in DFT, and was followed down on both sides. A lower path, or another reaction altogether, may exist. Any barrier between the gas and the path's start wasn't searched for in DFT. Beside those counts, a second search from 25 new starts, with another learned potential, offered DFT two further paths. The path that is given came from it.", "clusters": "A value “on a cluster” is the slab's in ωB97M-V, plus the named method's less ωB97M-V's on H19FOSi7, which is cut from each structure around the reacting atoms, with H on its 13 cut bonds. A gas is its own cluster. Those runs are the DFT code's, all-electron and scalar-relativistic, with the functionals in x2c-TZVPPall with added diffuse functions, and with no counterpoise correction. CCSD(T) is on restricted Hartree–Fock orbitals, with a frozen core and frozen natural orbitals, in x2c-TZVPPall, and MP2 adds the step to x2c-QZVPPall with diffuse functions, without extrapolating. Whatever the cluster leaves out, such as most of a molecule's binding by dispersion, stays the hybrid's. As a test of the cut, the change from r²SCAN+rVV10 to ωB97M-V in the barrier differs by 0.03 eV between cluster and slab, or 1% of that value. The lowest product has a cluster of its own, around its reacting atoms and any other changed bonds, which is cut from the surface before the step too. No test of that cut is given.", "zero_point_terms": "They are harmonic, from the vibrations of 15 atoms at and around the reacting bonds, with all the others held.", "warnings": "The optimiser's points go through the program's interface for dynamics, which can warn of a trajectory's energy whenever the search jumps to an unrelated structure. A real change of electronic state at a given structure shows against its single point, and is then listed as a doubt."}, "known_errors": ["Where 17 saddles from the same search were set against experiments, mostly for small molecules on silicon and metals, r²SCAN+rVV10's energy from the gas was off by 0.38 eV on average (70% of their mean size), and too low in 16. Against seven measured activation energies of eliminations from silanes, halodisilanes and germanes in the gas, r²SCAN+rVV10 with zero-point terms was off by 0.18 eV on average (8%), and missed our mark on the changes between like reactions (0.28 eV off, or about 100% of their mean size). On those molecules ωB97M-V (7%) and CCSD(T) (5%) met our marks. The highest step of one atom's removal didn't predict the measured activation energies of eight whole etches of Si and SiO₂, and missed our mark. Three of those, all by halogens or their atoms, had a stage for which no path to a stable product was found, and the other five were off by 0.8 eV on average (about 80%).", "In a random 44 steps with a whole barrier, a harder search from another seed moved that by a mean 0.04 eV (3%), and lowered no highest saddle by over 0.05 eV, but in two it found only a barrier 0.3 or 0.5 eV (5 or 48%) higher. Of eight with a partial or stray path, it lowered one by 1.05 eV (75% of those barriers' mean). Of 11 with no barrier, it gave a saddle in one. ", "Energies are electronic ones, extrapolated to no smearing, with no zero-point, thermal or entropy terms and no spin–orbit coupling. They hold for this slab and coverage, and the slab's size wasn't varied for this case."], "reacting_bonds": {"mechanism_searched": "The reacting Si atom gains F, and the Si atom from which it parts gains H. The proton goes by way of H₂O, which takes it and gives up one of its own.", "site_and_mechanism": "by a relay", "bonds_to_form": ["Si46–F73", "O75–H74", "Si45–H76"], "bonds_to_break": ["F73–H74", "O75–H76", "Si46–Si45"]}, "outcome": "One saddle was found on the path.", "values": [{"quantity": "barrier", "definition": "The energy of the saddle less that of the path's start.", "eV": {"r²SCAN+rVV10": 2.01, "CCSD(T) on a cluster": 2.5, "HSE06-D3(BJ)": 2.28, "rev-vdW-DF2": 1.96, "RPBE": 2.34, "ωB97M-V": 2.35}, "agreement": "The slab's 4 methods with dispersion span 0.39 eV, or 19% of r²SCAN+rVV10's value.", "zero_point_term_to_add_eV": {"r²SCAN+rVV10": -0.11}}, {"quantity": "saddle's energy from the gas", "definition": "The energy of the saddle less that of the reactants apart. It's negative where the saddle lies below the gas's level.", "eV": {"r²SCAN+rVV10": 1.33, "CCSD(T) on a cluster": 1.93, "HSE06-D3(BJ)": 1.65, "rev-vdW-DF2": 1.34, "RPBE": 2.15, "ωB97M-V": 1.72}, "agreement": "The slab's 4 methods with dispersion agree on the sign, and span 0.39 eV, or 29% of r²SCAN+rVV10's value. RPBE, without dispersion, has the same sign as r²SCAN+rVV10.", "zero_point_term_to_add_eV": {"r²SCAN+rVV10": 0.04}}, {"quantity": "reverse barrier", "definition": "The energy of the saddle less that of the path's end.", "eV": {"r²SCAN+rVV10": 1.85, "CCSD(T) on a cluster": 2.32, "HSE06-D3(BJ)": 1.99, "rev-vdW-DF2": 1.77, "RPBE": 2.0, "ωB97M-V": 2.25}, "agreement": "The slab's 4 methods with dispersion span 0.48 eV, or 26% of r²SCAN+rVV10's value.", "zero_point_term_to_add_eV": {"r²SCAN+rVV10": -0.05}}, {"quantity": "adsorption energy", "definition": "The energy of the path's start less that of the reactants apart. It's negative where the gas binds, before it reacts. Only places near the reacting sites were searched.", "eV": {"r²SCAN+rVV10": -0.68, "CCSD(T) on a cluster": -0.57, "HSE06-D3(BJ)": -0.63, "rev-vdW-DF2": -0.62, "RPBE": -0.19, "ωB97M-V": -0.63}, "agreement": "The slab's 4 methods with dispersion agree on the sign, and span 0.06 eV, or 9% of r²SCAN+rVV10's value. RPBE, without dispersion, has the same sign as r²SCAN+rVV10.", "zero_point_term_to_add_eV": {"r²SCAN+rVV10": 0.15}}, {"quantity": "reaction energy", "definition": "The energy of the products apart less that of the reactants apart. It's negative where the step releases energy. The surface after was relaxed from this path's end, and may not be in its lowest form.", "eV": {"r²SCAN+rVV10": -0.32, "CCSD(T) on a cluster": -0.2, "HSE06-D3(BJ)": -0.13, "rev-vdW-DF2": -0.24, "RPBE": 0.17, "ωB97M-V": -0.33}, "agreement": "The slab's 4 methods with dispersion agree on the sign, and span 0.20 eV, or 62% of r²SCAN+rVV10's value. RPBE, without dispersion, has the opposite sign to r²SCAN+rVV10.", "zero_point_term_to_add_eV": {"r²SCAN+rVV10": 0.04}}, {"quantity": "reaction energy to the lowest product found", "definition": "The same equation's energy, to the lowest product found, which was built from another form of it by exchanging the places of unlike groups on one or two atoms, and relaxed by DFT. No path to that product was calculated. This case's series take this value. Its route or site: by a relay. In it Si45 is bonded to H76, Si30, Si48 and Si54; Si46 is bonded to H64, F73, Si43 and Si37; F73 is bonded to Si46; H76 is bonded to Si45.", "eV": {"r²SCAN+rVV10": -0.43, "CCSD(T) on a cluster": -0.31, "HSE06-D3(BJ)": -0.24, "rev-vdW-DF2": -0.35, "RPBE": 0.07, "ωB97M-V": -0.45}, "agreement": "The slab's 4 methods with dispersion agree on the sign, and span 0.21 eV, or 49% of r²SCAN+rVV10's value. RPBE, without dispersion, has the opposite sign to r²SCAN+rVV10."}, {"quantity": "reaction energy before anything leaves", "definition": "The energy of the path's end less that of the reactants apart.", "eV": {"r²SCAN+rVV10": -0.52, "CCSD(T) on a cluster": -0.39, "HSE06-D3(BJ)": -0.33, "rev-vdW-DF2": -0.43, "RPBE": 0.15, "ωB97M-V": -0.53}, "agreement": "The slab's 4 methods with dispersion agree on the sign, and span 0.20 eV, or 38% of r²SCAN+rVV10's value. RPBE, without dispersion, has the opposite sign to r²SCAN+rVV10.", "zero_point_term_to_add_eV": {"r²SCAN+rVV10": 0.09}}, {"quantity": "desorption energy of what leaves", "definition": "The energy of the products apart less that of the path's end. It includes the surface's relaxation afterwards, and no barrier to it was searched for.", "eV": {"r²SCAN+rVV10": 0.2, "CCSD(T) on a cluster": 0.19, "HSE06-D3(BJ)": 0.2, "rev-vdW-DF2": 0.19, "RPBE": 0.02, "ωB97M-V": 0.19}, "agreement": "The slab's 4 methods with dispersion agree on the sign, and span 0.01 eV, or 5% of r²SCAN+rVV10's value.", "zero_point_term_to_add_eV": {"r²SCAN+rVV10": -0.05}}], "rate_constants": {"about": "log₁₀ of rates in s⁻¹ over one saddle at one site, by harmonic transition-state theory. Each takes its method's energies, and r²SCAN+rVV10's quantum vibrations of the atoms that the zero-point terms cover, with those under 50 cm⁻¹ raised to that. The spread is that of the methods with dispersion. It isn't the whole error, since tunnelling, other paths, anharmonic motion and the other atoms' entropy are left out. None is given where a barrier is too low for the theory, or from a molecule that the method binds by under 3kT. They haven't been checked against measurements, and aren't rates of growth or etching.", "tables": [{"of": "From the path's start over the saddle. The molecule can desorb instead, so this doesn't rank gases by how readily they react.", "rates": [{"celsius": 25, "log10_per_second": {"r²SCAN+rVV10": -21.1, "CCSD(T) on a cluster": -29.3, "HSE06-D3(BJ)": -25.5, "rev-vdW-DF2": -20.1, "RPBE": null, "ωB97M-V": -26.7}, "spread_in_decades": 9.2}, {"celsius": 250, "log10_per_second": {"r²SCAN+rVV10": -7.4, "CCSD(T) on a cluster": -12.1, "HSE06-D3(BJ)": -10.0, "rev-vdW-DF2": -6.9, "RPBE": null, "ωB97M-V": -10.7}, "spread_in_decades": 5.2}, {"celsius": 600, "log10_per_second": {"r²SCAN+rVV10": -0.2, "CCSD(T) on a cluster": -3.0, "HSE06-D3(BJ)": -1.7, "rev-vdW-DF2": 0.1, "RPBE": null, "ωB97M-V": -2.1}, "spread_in_decades": 3.1}]}, {"of": "Backwards from the path's end over the saddle. The molecule can desorb instead, so this doesn't rank gases by how readily they react.", "rates": [{"celsius": 25, "log10_per_second": {"r²SCAN+rVV10": -19.4, "CCSD(T) on a cluster": -27.4, "HSE06-D3(BJ)": -21.7, "rev-vdW-DF2": -18.1, "RPBE": null, "ωB97M-V": -26.1}, "spread_in_decades": 9.3}, {"celsius": 250, "log10_per_second": {"r²SCAN+rVV10": -6.5, "CCSD(T) on a cluster": -11.0, "HSE06-D3(BJ)": -7.8, "rev-vdW-DF2": -5.7, "RPBE": null, "ωB97M-V": -10.3}, "spread_in_decades": 5.3}]}]}, "states": {"about": "All of these are r²SCAN+rVV10's, unless a key names another method. An atom's number is its place in the cell, and a bonded neighbour is any atom within about 1.3 times the sum of the covalent radii, which at a saddle can be a mere contact. Energies count from the surface before the step, with any arriving gas far away. An imaginary wavenumber is from DFT's curvature along a direction that the optimiser's model gave, so its size is a lower limit. Stiff vibrations are the harmonic ones above 1300 cm⁻¹, of the atoms around the reacting bonds alone. Bader's charges are left out where their basins were doubtful, and on a slab with covalent bonds between like atoms, where their signs can mislead. Löwdin's are on another scale, and are too positive by the electrons that their orbitals miss, as their mean shows. A slab's gap and edges are those of the whole thin slab at its k-points, surface states and underside included, so they aren't the material's own. Those points omit Γ, so they can overstate even the slab's gap, and serve only to compare states. Where a molecule has no bound empty level, its LUMO is a state of its box. The dipole is the whole cell's, and is positive where its positive end is on top.", "in_order": [{"state": "the surface before the step", "is": "a minimum", "lengths_Å": {"Si46–Si45": 2.34}, "stiff_vibrations_per_cm": [2143, 2145, 2150], "bonded_neighbours_Å": {"Si45": "Si46 2.34, Si54 2.35, Si48 2.35, Si30 2.35", "Si46": "H64 1.49, Si45 2.34, Si37 2.35, Si43 2.35"}, "loewdin_charges_e": {"Si45": 0.02, "Si46": 0.15, "mean of all atoms": 0.04}, "gap_eV": {"r²SCAN+rVV10": 1.42, "HSE06-D3(BJ)": 1.85}, "band_edges_from_the_vacuum_eV": {"r²SCAN+rVV10": {"highest_filled": -5.04, "lowest_empty": -3.62}, "HSE06-D3(BJ)": {"highest_filled": -5.27, "lowest_empty": -3.43}}, "dipole_e_Å": 0.0}, {"state": "the first arriving gas", "is": "a molecule of HF", "lengths_Å": {"F73–H74": 0.92}, "stiff_vibrations_per_cm": [4095], "bonded_neighbours_Å": {"F73": "H74 0.92", "H74": "F73 0.92"}, "loewdin_charges_e": {"F73": -0.46, "H74": 0.53, "mean of all atoms": 0.04}, "homo_lumo_gap_eV": {"r²SCAN+rVV10": 9.73, "HSE06-D3(BJ)": 10.74}}, {"state": "the second arriving gas", "is": "a molecule of H₂O", "lengths_Å": {"O75–H76": 0.96}, "stiff_vibrations_per_cm": [1643, 3811, 3912], "bonded_neighbours_Å": {"O75": "H76 0.96, H77 0.96", "H76": "O75 0.96"}, "loewdin_charges_e": {"O75": -0.73, "H76": 0.43, "mean of all atoms": 0.04}, "homo_lumo_gap_eV": {"r²SCAN+rVV10": 7.22, "HSE06-D3(BJ)": 7.97}}, {"state": "the path's start", "is": "a minimum", "energy_eV": -0.68, "lengths_Å": {"Si46–F73": 3.47, "O75–H74": 1.6, "Si45–H76": 3.45, "F73–H74": 0.95, "O75–H76": 0.97, "Si46–Si45": 2.35}, "stiff_vibrations_per_cm": [1636, 2086, 2168, 2171, 3347, 3725, 3852], "bonded_neighbours_Å": {"Si45": "Si54 2.35, Si46 2.35, Si48 2.35, Si30 2.36", "Si46": "H64 1.49, Si43 2.34, Si37 2.35, Si45 2.35", "F73": "H74 0.95", "H74": "F73 0.95", "O75": "H77 0.96, H76 0.97", "H76": "O75 0.97"}, "loewdin_charges_e": {"Si45": 0.01, "Si46": 0.16, "F73": -0.5, "H74": 0.47, "O75": -0.66, "H76": 0.42, "mean of all atoms": 0.04}, "gap_eV": {"r²SCAN+rVV10": 1.42, "HSE06-D3(BJ)": 1.85}, "dipole_e_Å": 0.01}, {"state": "the saddle", "is": "a saddle", "energy_eV": 1.33, "lengths_Å": {"Si46–F73": 1.78, "O75–H74": 0.99, "Si45–H76": 1.84, "F73–H74": 1.66, "O75–H76": 1.35, "Si46–Si45": 2.58}, "angles_deg": {"H74–F73–Si46": 100, "Si45–Si46–F73": 87, "F73–H74–O75": 134, "H76–O75–H74": 92, "O75–H76–Si45": 150, "Si46–Si45–H76": 51}, "imaginary_wavenumber_per_cm": 1072, "stiff_vibrations_per_cm": [1567, 2076, 2116, 2122, 3343, 3756], "bonded_neighbours_Å": {"Si45": "H76 1.84, Si54 2.36, Si48 2.36, Si30 2.42, Si46 2.58", "Si46": "H64 1.50, F73 1.78, Si37 2.34, Si43 2.47, Si45 2.58", "F73": "Si46 1.78", "H74": "O75 0.99", "O75": "H77 0.97, H74 0.99", "H76": "Si45 1.84"}, "loewdin_charges_e": {"Si45": 0.01, "Si46": 0.54, "F73": -0.54, "H74": 0.44, "O75": -0.56, "H76": 0.22, "mean of all atoms": 0.04}, "gap_eV": {"r²SCAN+rVV10": 1.36, "HSE06-D3(BJ)": 1.79}, "dipole_e_Å": 0.19}, {"state": "the path's end", "is": "a minimum", "energy_eV": -0.52, "lengths_Å": {"Si46–F73": 1.63, "O75–H74": 0.96, "Si45–H76": 1.49, "F73–H74": 1.96, "O75–H76": 4.63, "Si46–Si45": 3.37}, "stiff_vibrations_per_cm": [1645, 2107, 2146, 2158, 2171, 3770, 3888], "bonded_neighbours_Å": {"Si45": "H76 1.49, Si30 2.31, Si54 2.33, Si48 2.33", "Si46": "H64 1.50, F73 1.63, Si37 2.35, Si43 2.36", "F73": "Si46 1.63", "H74": "O75 0.96", "O75": "H77 0.96, H74 0.96", "H76": "Si45 1.49"}, "loewdin_charges_e": {"Si45": 0.17, "Si46": 0.76, "F73": -0.48, "H74": 0.41, "O75": -0.74, "H76": -0.11, "mean of all atoms": 0.04}, "gap_eV": {"r²SCAN+rVV10": 1.48, "HSE06-D3(BJ)": 1.9}, "dipole_e_Å": 0.01}, {"state": "the surface after the step", "is": "a minimum", "lengths_Å": {"Si46–F73": 1.62, "Si45–H76": 1.49, "Si46–Si45": 3.36}, "stiff_vibrations_per_cm": [2117, 2148, 2161, 2163], "bonded_neighbours_Å": {"Si45": "H76 1.49, Si30 2.31, Si48 2.33, Si54 2.33", "Si46": "H64 1.50, F73 1.62, Si37 2.36, Si43 2.36", "F73": "Si46 1.62", "H76": "Si45 1.49"}, "loewdin_charges_e": {"Si45": 0.17, "Si46": 0.79, "F73": -0.48, "H76": -0.1, "mean of all atoms": 0.04}, "gap_eV": {"r²SCAN+rVV10": 1.48, "HSE06-D3(BJ)": 1.91}, "band_edges_from_the_vacuum_eV": {"r²SCAN+rVV10": {"highest_filled": -5.23, "lowest_empty": -3.75}, "HSE06-D3(BJ)": {"highest_filled": -5.47, "lowest_empty": -3.57}}, "dipole_e_Å": -0.1}, {"state": "the leaving gas", "is": "a molecule of H₂O", "lengths_Å": {"O75–H74": 0.96}, "stiff_vibrations_per_cm": [1642, 3810, 3913], "bonded_neighbours_Å": {"H74": "O75 0.96", "O75": "H77 0.96, H74 0.96"}, "loewdin_charges_e": {"H74": 0.43, "O75": -0.73, "mean of all atoms": 0.04}, "homo_lumo_gap_eV": {"r²SCAN+rVV10": 7.22, "HSE06-D3(BJ)": 7.97}}]}, "structures": {"about": "Positions in Å of the reacting groups and the atoms that hold them, with the vacuum along +z. The minima and saddles are r²SCAN+rVV10's. The slab is periodic in its plane, so two bonded atoms may be printed a cell apart.", "the path's start": "Si30 3.85 2.22 11.43; Si37 5.77 5.54 13.80; Si43 1.92 5.55 13.75; Si45 3.85 2.22 13.78; Si46 3.83 4.45 14.54; Si48 5.77 1.09 14.53; Si54 1.92 1.11 14.50; H64 3.75 4.47 16.03; F73 5.86 3.39 17.15; H74 5.07 2.93 17.43; O75 3.76 2.12 17.87; H76 3.13 2.02 17.15; H77 3.98 1.22 18.13", "the saddle": "Si30 3.82 2.28 11.49; Si37 5.84 5.55 13.75; Si43 2.08 5.44 13.74; Si45 3.80 2.19 13.90; Si46 4.07 4.55 14.90; Si48 5.78 1.06 14.55; Si54 1.85 0.99 14.47; H64 3.47 5.25 16.09; F73 5.24 3.83 16.04; H74 4.21 2.97 17.02; O75 3.29 2.61 16.92; H76 3.32 2.79 15.57; H77 3.31 1.66 17.06", "the path's end": "Si30 3.84 2.15 11.31; Si37 5.78 5.64 13.84; Si43 1.91 5.63 13.86; Si45 3.85 2.13 13.61; Si46 3.85 5.16 15.10; Si48 5.76 1.17 14.51; Si54 1.93 1.17 14.52; H64 3.85 6.22 16.16; F73 3.88 3.84 16.06; H74 2.50 3.40 17.39; O75 1.64 3.36 17.82; H76 3.85 3.62 13.76; H77 1.80 2.93 18.66"}, "run_times": ["search for the step's paths with the learned potential PET-MAD and D3(BJ) (77 atoms): 2,742 s on 16 vCPUs (AMD EPYC).", "starts for a second search with the learned potential PET-MAD and D3(BJ) (77 atoms): 120 s on 8 vCPUs (Intel Xeon).", "searches for saddles and their ends with a learned potential, and not DFT (77 atoms): 74 s on one shared H100.", "single points on a second search's paths with the learned potential PET-MAD and D3(BJ) (77 atoms): 29 s on 4 vCPUs (Intel Xeon).", "r²SCAN+rVV10 relaxation, with the learned potential PET-MAD choosing the steps, 6 runs (72 to 77 atoms): 25 to 102 s each on 16 vCPUs (AMD EPYC, AMD EPYC 9755, Intel Xeon).", "r²SCAN+rVV10 single point, with a search for lower electronic states, 9 runs (72 to 77 atoms): 48 to 114 s each on 16 vCPUs (AMD EPYC, AMD EPYC 9755, Intel Xeon).", "r²SCAN+rVV10 relaxation of a molecule in the DFT code, with the learned potential PET-MAD choosing the steps, 3 runs (2 to 3 atoms): 11 to 32 s each on 8 vCPUs (AMD EPYC, Intel Xeon).", "r²SCAN+rVV10 single point of a molecule in the DFT code, with a search for lower electronic states, 3 runs (2 to 3 atoms): 12 to 30 s each on 8 vCPUs (AMD EPYC, Intel Xeon).", "r²SCAN+rVV10 search for saddles and their ends in the DFT code, with the learned potential PET-MAD choosing the steps (77 atoms): 973 s on 16 vCPUs (AMD EPYC).", "rev-vdW-DF2 single point, with a search for lower electronic states, 2 runs (72 to 74 atoms): 31 to 88 s each on 16 vCPUs (AMD EPYC, AMD EPYC 9755).", "RPBE single point, with a search for lower electronic states, 2 runs (72 to 74 atoms): 23 to 71 s each on 16 vCPUs (AMD EPYC, AMD EPYC 9755).", "HSE06-D3(BJ) single point, with a search for lower electronic states (74 atoms): 14 s on one H100.", "ωB97M-V single point, with a search for lower electronic states (74 atoms): 43 s on one H100.", "rev-vdW-DF2 single point of a molecule in the DFT code, with a search for lower electronic states, 3 runs (2 to 3 atoms): 9 to 21 s each on 8 vCPUs (AMD EPYC, Intel Xeon).", "RPBE single point of a molecule in the DFT code, with a search for lower electronic states, 3 runs (2 to 3 atoms): 6 to 12 s each on 8 vCPUs (AMD EPYC, Intel Xeon).", "HSE06-D3(BJ) single point of a molecule in the DFT code, with a search for lower electronic states, 3 runs (2 to 3 atoms): 12 to 21 s each on 8 vCPUs (AMD EPYC, Intel Xeon).", "ωB97M-V single point of a molecule in the DFT code, with a search for lower electronic states, 3 runs (2 to 3 atoms): 30 to 70 s each on 8 vCPUs (AMD EPYC, Intel Xeon).", "HSE06-D3(BJ) single point, with a search for lower electronic states (72 atoms): 13 s on one H200.", "ωB97M-V single point, with a search for lower electronic states (72 atoms): 43 s on one H200.", "rev-vdW-DF2 single points on 4 structures in the DFT code, with a search for lower electronic states (77 atoms): 258 s on 16 vCPUs (Intel Xeon).", "RPBE single points on 4 structures in the DFT code, with a search for lower electronic states (77 atoms): 109 s on 16 vCPUs (AMD EPYC).", "HSE06-D3(BJ) single points on 4 structures in the DFT code, with a search for lower electronic states (77 atoms): 56 s on one H200.", "ωB97M-V single points on 4 structures in the DFT code, with a search for lower electronic states (77 atoms): 151 s on one H200.", "r²SCAN+rVV10 force constants by finite differences in the DFT code, 5 runs (72 to 77 atoms): 410 to 1,551 s each on 16 vCPUs (AMD EPYC, Intel Xeon).", "r²SCAN+rVV10 force constants by finite differences in the DFT code, 3 runs (2 to 3 atoms): 25 to 73 s each on 8 vCPUs (AMD EPYC, Intel Xeon).", "single points of a molecule or a capped cluster in HSE06-D3(BJ), ωB97M-V, r²SCAN+rVV10, in a triple-zeta basis, in the DFT code, 9 runs (2 to 28 atoms): 3 to 45 s each on 8 vCPUs (AMD EPYC, AMD EPYC 9755).", "CCSD(T) of a molecule or a capped cluster in a triple-zeta basis, with MP2 in a quadruple-zeta one, in the DFT code, 3 runs (23 to 25 atoms): 163 to 285 s each on 16 vCPUs (AMD EPYC, Intel Xeon 6975P-C).", "CCSD(T) of a molecule or a capped cluster in a triple-zeta basis, with MP2 in a quadruple-zeta one, in the DFT code, 3 runs (2 to 3 atoms): 4 to 6 s each on 8 vCPUs (AMD EPYC).", "CCSD(T) of a molecule or a capped cluster in a triple-zeta basis, with MP2 in a quadruple-zeta one, in the DFT code, 3 runs (28 atoms): 117 to 195 s each on 32 vCPUs (AMD EPYC, Intel Xeon)."]}